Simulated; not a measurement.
{"formula": "C2H8NNaO6P2", "space_group": "P-1", "property": "Seebeck coefficient against doping and temperature", "of": {"carriers": "holes"}, "method": {"name": "Boltzmann equation at a constant relaxation time, on r²SCAN's bands with spin–orbit coupling and without rVV10", "program": "The DFT code and BoltzTraP2 26.3.1", "known_error": "In our only tests with gaps over 1 eV in r²SCAN, on three oxides and TiCoSb, whose gaps reach 2.2 eV, it fell short of all 14 measured coefficients, typically by a third. Our checks add no k-points between the lines that a note describes, so a value can occasionally be off by several times what they show, above all where many bands cross near an edge, as in a supercell."}, "notes": ["Each mass is that of one parabolic band with as many holes and the same conductivity or Seebeck coefficient.", "The values without an axis are for grains of all orientations side by side. In so low a symmetry the axes are the conductivity's principal ones, which are found anew at each doping and temperature.", "While one sign of carrier conducts, the coefficient depends on how the relaxation time changes with energy, and not on its length. The second set of values has scattering in proportion to the density of states, which in doped crystals missed measurements by more, nearly always falling short, and sometimes had the wrong sign.", "The highest power factor is sought among the dopings of 10¹⁷ to 10²¹ per cm³ that give the coefficient the carriers' own sign, and leave the Fermi level within 0.5 eV of the gap.", "Doping only moves the Fermi level in the static crystal's bands, which is crude at 10²¹ per cm³. Phonon drag and polarons are left out, and whether the crystal can be so doped or so heated isn't calculated.", "The remaining notes are on the crystal's structure and ground state.", "The gap in r²SCAN+rVV10 is typically 20 to 30% too narrow, by our tests."], "structure": {"cell": {"a": 5.502, "b": 7.965, "c": 8.99, "alpha": 98.56, "beta": 101.96, "gamma": 101.45}, "sites": [["Na", "2i", 0.0506, 0.3711, 0.3499], ["C", "2i", 0.2536, 0.1966, 0.7687], ["C", "2i", 0.3002, 0.2928, 0.9362], ["P", "2i", 0.3483, 0.9878, 0.7675], ["P", "2i", 0.4044, 0.3437, 0.6532], ["O", "2i", 0.1703, 0.8855, 0.8591], ["O", "2i", 0.2413, 0.4721, 0.6332], ["O", "2i", 0.2728, 0.8823, 0.6045], ["O", "2i", 0.3138, 0.5941, 0.2754], ["O", "2i", 0.3485, 0.2223, 0.4852], ["O", "2i", 0.3742, 0.9749, 0.1481], ["N", "2i", 0.028, 0.844, 0.3009], ["H", "2i", 0.0824, 0.8962, 0.4183], ["H", "2i", 0.0983, 0.7314, 0.289], ["H", "2i", 0.1316, 0.9254, 0.2441], ["H", "2i", 0.23, 0.4118, 0.9389], ["H", "2i", 0.2014, 0.2111, 1.0031], ["H", "2i", 0.2473, 0.9162, 0.9757], ["H", "2i", 0.4998, 0.188, 0.4549], ["H", "2i", 0.5033, 0.328, 0.9927]], "relaxed_in": "r²SCAN+rVV10", "starting_structure": "a measured one from the Crystallography Open Database"}, "values": {"net_doping_per_cm3": [1e+18, 1e+19, 1e+20, 1e+21], "seebeck_coefficient_microvolt_per_K": {"300 K": [656, 457, 261, 85], "600 K": [727, 528, 331, 139], "900 K": [763, 564, 366, 169]}, "seebeck_coefficient_with_scattering_by_density_of_states_microvolt_per_K": {"300 K": [619, 421, 226, 55], "600 K": [690, 492, 294, 103], "900 K": [730, 531, 333, 136]}, "seebeck_coefficient_by_axis_microvolt_per_K": {"best conducting": {"300 K": [661, 463, 266, 89], "600 K": [732, 533, 336, 144], "900 K": [767, 568, 370, 173]}, "second": {"300 K": [645, 447, 252, 81], "600 K": [719, 520, 323, 132], "900 K": [755, 556, 358, 161]}, "third": {"300 K": [667, 468, 269, 71], "600 K": [726, 527, 329, 138], "900 K": [768, 569, 371, 178]}}, "conductivity_over_relaxation_time_1e18_per_ohm_m_s": {"300 K": [0.0085, 0.085, 0.83, 6.4], "600 K": [0.0061, 0.061, 0.6, 5.0], "900 K": [0.0045, 0.045, 0.44, 3.9]}, "conductivity_over_relaxation_time_by_axis_1e18_per_ohm_m_s": {"best conducting": {"300 K": [0.014, 0.14, 1.4, 11], "600 K": [0.011, 0.11, 1.0, 9.0], "900 K": [0.008, 0.08, 0.79, 7.0]}, "second": {"300 K": [0.0096, 0.095, 0.92, 6.6], "600 K": [0.0064, 0.064, 0.62, 5.1], "900 K": [0.0045, 0.045, 0.45, 3.8]}, "third": {"300 K": [0.0018, 0.018, 0.18, 1.3], "600 K": [0.0013, 0.013, 0.13, 1.1], "900 K": [0.00098, 0.0098, 0.096, 0.83]}}, "fermi_level_below_the_valence_band_top_eV": {"300 K": [-0.14, -0.08, -0.02, 0.07], "600 K": [-0.34, -0.22, -0.1, 0.04], "900 K": [-0.56, -0.38, -0.2, 0.0]}, "conductivity_mass_in_electron_masses": {"300 K": [3.3, 3.3, 3.4, 4.4], "600 K": [4.6, 4.6, 4.7, 5.6], "900 K": [6.2, 6.2, 6.3, 7.3]}, "seebeck_mass_in_electron_masses": {"300 K": [3.5, 3.5, 3.5, 3.0], "600 K": [3.0, 3.0, 3.0, 2.8], "900 K": [2.7, 2.7, 2.7, 2.4]}, "highest_power_factor_over_relaxation_time_1e10_W_per_m_K2_s": {"300 K": 6.9, "600 K": 11, "900 K": 11}, "doping_at_that_power_factor_per_cm3": {"300 K": 3e+20, "600 K": 6e+20, "900 K": 8e+20}, "seebeck_coefficient_at_that_power_factor_microvolt_per_K": {"300 K": 174, "600 K": 182, "900 K": 192}, "gap_of_these_bands_eV": 6.19}, "ground_state": {"method": "r²SCAN+rVV10", "program": "dft", "energy_above_hull_meV_per_atom": 82, "magnetic_order": "none"}, "notes_on_the_results": {"notes": ["The bands have a gap of 6.19 eV, against a gap of 6.19 eV without spin–orbit coupling. Without spin–orbit coupling the ground state has a narrower gap, of 6.08 eV, but these bands' own was kept.", "Within 0.3 eV of their top, the valence bands have maxima at the zone-boundary point k = (0, 0, 0.5) (one valley) and at a point near k = (0.04, 0.21, 0.21) (2 valleys, 0.13 eV lower). Here k is in the reciprocal axes of the conventional cell. Valleys with a barrier of under 15 meV between them count as one. Where two bands cross, the interpolation can make the crossing look like a valley.", "The sums count the calculated bands' states within 1.2 eV of the band edges, with BoltzTraP2's limit on the Fermi function's argument (fd._FD_XMAX) set to 60. For the second set, our script finds the mean squared velocity at each energy in bins of 0.005 meV, on up to eight randomly shifted k-meshes.", "BoltzTraP2 interpolated the bands from 882 k-points that symmetry leaves distinct, and misses further points near the edges by about 1 meV. The crystal's lattice planes lie up to 8.6 Å apart, so each k-point near a band edge was put on a line of 16 across the zone, at right angles to those planes. As a check, the sums were repeated with lines of half as many, and with a Fourier series that is smoother from one line to the next, each time with other random shifts. That changes the given tables of Seebeck coefficients and conductivities by 2% or less, with a coefficient's size taken as at least 86 μV/K and at most 500."]}, "run_times": {"this_property": ["r²SCAN single point, 2 runs (40 atoms): 6 s (24 k-points) and 15 s (112 k-points) on 16 vCPUs (AMD EPYC).", "r²SCAN single point with band energies, 2 runs (40 atoms, 24 k-points): 11 s (bands at 15 k-points) and 19 s (bands at 112 k-points) on 16 vCPUs (AMD EPYC).", "r²SCAN+SOC single point with band energies, 2 runs (40 atoms, 24 k-points): 61 s (bands at 58 k-points) and 2.0 min (bands at 104 k-points) on 16 vCPUs (Intel Xeon).", "r²SCAN+SOC single point with band energies, 4 runs (40 atoms, 24 k-points): from 1.7 min (bands at 189 k-points) to 16 min (bands at 188 k-points) on 16 vCPUs (Intel Xeon), summing to 22 min.", "BoltzTraP2, band interpolation and Boltzmann transport, 3 runs (40 atoms, 14 bands): from 16 s (442 irreducible k-points) to 31 s (882 irreducible k-points) on 4 vCPUs (AMD EPYC), summing to 75 s.", "BoltzTraP2, band interpolation and search for valleys (40 atoms, 14 bands, 134 irreducible k-points): 2 s on 4 vCPUs (AMD EPYC).", "Together these used 6.9 vCPU-hours."]}}